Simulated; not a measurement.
{"formula": "La6RhIr2Pd", "space_group": "R3", "property": "plasma frequency and Fermi velocity", "method": {"name": "r²SCAN", "program": "The DFT code and BoltzTraP2 26.3.1", "known_error": "In our tests on 28 metals, its plasma frequencies missed the measured ones by 13% in the median and were mostly too high, most of all in the magnets Fe and FeSn, at 1.7 and 2.6 times the measured."}, "notes": ["BoltzTraP2 interpolated the bands from 980 irreducible k-points. The sums over the Fermi surface are at 300 K, without spin–orbit coupling. The plasma frequency is Drude's, unscreened. All electrons are taken to have one mean free path λ, which isn't calculated. Correlations that make electrons heavier are left out."], "structure": {"cell": {"a": 7.241, "c": 20.041}, "sites": [["La", "9b", 0.0007, 0.6552, 0], ["La", "9b", 0.0085, 0.3378, 0.5031], ["Rh", "3a", 0, 0, 0.5862], ["Ir", "3a", 0, 0, 0.2483], ["Ir", "3a", 0, 0, 0.7513], ["Pd", "3a", 0, 0, 0.0866]], "relaxed_in": "r²SCAN", "starting_structure": "a calculated one from the Alexandria database"}, "values": {"plasma_frequency_eV": 2.28, "rms_fermi_velocity_1e5_m_per_s": 2.92, "resistivity_times_mean_free_path_1e-16_ohm_m2": 29.6, "lowest_plasma_frequency_eV": 2.23, "highest_plasma_frequency_eV": 2.38, "resistivity_times_mean_free_path_along_best_axis_1e-16_ohm_m2": 29.0, "resistivity_times_mean_free_path_along_worst_axis_1e-16_ohm_m2": 30.0}, "ground_state": {"method": "r²SCAN", "program": "dft", "energy_above_hull_meV_per_atom": 42, "magnetic_order": "none"}, "notes_on_the_results": {"notes": ["The plasma frequency is 2.23 eV in the ab plane and 2.38 along c, with a root mean square of 2.28. On their own k-mesh, these sums have 0.71 states per eV and atom at the Fermi level.", "The resistivity times λ is 30.0 × 10⁻¹⁶ Ω m² in the ab plane and 29.0 along c, with a harmonic mean of 29.6."]}, "run_times": {"this_property": ["r²SCAN single point with band energies, 7 runs (10 atoms, 196 k-points): from 17 s (bands at 56 k-points) to 93 s (bands at 980 k-points) on 16 vCPUs (AMD EPYC), summing to 6.6 min.", "BoltzTraP2, band interpolation and Boltzmann transport, 4 runs (10 atoms, 7 bands): from 3 s (56 irreducible k-points) to 5 s (980 irreducible k-points) on 4 vCPUs (AMD EPYC), summing to 14 s.", "Together these used 1.8 vCPU-hours."]}}